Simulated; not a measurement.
{"formula": "CrSe3", "space_group": "P2_1/m", "property": "magnetocrystalline anisotropy and orbital moments", "method": {"name": "r²SCAN with spin–orbit coupling, in the projected form, by second variation", "program": "dft", "known_error": "Our tests hardly cover such a crystal, and so don't give its error. r²SCAN has no unique form for spins that can tilt. On 60 random magnets with small cells, in the DFT code but with older PAW data and coarser k-meshes, the spin–orbit part in its multicollinear form, which we trust less, differed from the projected form's by a median of 21%, and had the other sign for 6. In the projected form, second variation came within 10% of self-consistent runs for 56 of the 58 of those that had both."}, "notes": ["These values belong to the calculated collinear order, which may well not be the real one, and another order would have others.", "The anisotropy is for 0 K, and includes the dipolar energy. We haven't tested the orbital moments against measurements.", "An element's sites are numbered as they come in the structure.", "The remaining notes are on the crystal's structure and ground state.", "r²SCAN+rVV10 can choose the wrong magnetic order, or give one to a crystal that really has none."], "caution": "Some of these results are doubtful; see the notes after them.", "values": {"anisotropy_constant_MJ_per_m3": 0.14, "anisotropy_energy_meV_per_magnetic_atom": 0.077, "easy_axis": "b", "hard_axis": "[1 0 −0.91]", "direction_is_clear_of_the_known_error": null, "orbital_moments_μB": {"spins along b": {"Cr": 0.003, "Se1": 0.006, "Se2": 0.012, "Se3": 0.006}, "spins along [1 0 0.91]": {"Cr": 0.006, "Se1": 0.007, "Se2": 0.011, "Se3": 0.007}}}, "structure": {"cell": {"a": 6.919, "b": 3.477, "c": 7.61, "beta": 96.18}, "sites": [["Cr", "2e", 0.2029, 0.25, 0.1419], ["Se", "2e", 0.5377, 0.25, 0.7392], ["Se", "2e", 0.8369, 0.25, 0.0944], ["Se", "2e", 0.8294, 0.25, 0.6175]], "relaxed_in": "r²SCAN+rVV10", "starting_structure": "a calculated one from the Open Quantum Materials Database"}, "ground_state": {"method": "r²SCAN+rVV10", "program": "dft", "energy_above_hull_meV_per_atom": 106, "magnetic_order": "antiferromagnetic", "kind_of_order_is_decided_in_this_method": false}, "notes_on_the_results": {"notes": ["In the calculated order, spins are parallel out to 6.20 Å, and opposed in all of the Cr–Cr pairs at 6.63 Å and in all at 6.69 Å. The real crystal's pattern can be another.", "These values may be far off, even in sign, since it is an insulator whose Cr has 2 of one spin's d orbitals, and none of the other's, over 80% full.", "Spin–orbit coupling is added to the collinear state by second variation. In r²SCAN the spin moments within atomic spheres are Cr ±2.51, Se1 ±0.16, Se2 ±0.20, Se3 ±0.10 μB.", "The easiest direction comes out as b. Spins along [1 0 0.91] cost 0.077 meV per magnetic atom more, and along [1 0 −0.91], the hardest, 0.703. The barrier between the first two is K = 0.136 MJ/m³, to within about 0.033 from the k-points and their smearing. In our tests on insulators semilocal functionals have missed by as much as this K, so which direction is easiest is in some doubt.", "In meV per magnetic atom, the energy along [1 0 0.91] less that along b is made of +0.052 from spin–orbit coupling in second variation and +0.025 from the dipolar fields between the atoms (without a sample's shape). Half the change in each element's spin–orbit energy is Cr −0.062, Se +0.101. That splits what two elements cause together equally between them, and would add up to the first part if second order were exact.", "Orbital moments are means over a site's atoms, projected on orthogonalised (Löwdin) atomic orbitals, in second variation, and positive where parallel to the atom's spin.", "The dipolar part is summed over the spin density of the run without spin–orbit coupling. It leaves out each atom's field on itself, taking an atom to be all the points that lie nearest to it.", "In its projected form, r²SCAN sees the spin density only along the direction that is being tested, so a tilt of the spins away from that direction has no exchange field.", "The finest k-mesh has 960 points, with a smearing of 0.1 eV. The directions are compared by their free energies at that smearing. Summing the second variation by tetrahedra, which have no smearing but converge more slowly with the k-mesh, would make the whole energy along [1 0 0.91] less that along b +0.093 meV per magnetic atom, in place of +0.077. The PAW data and the cutoff, of 528 eV, are the defaults of the DFT code.", "The remaining notes are on the crystal's structure and ground state.", "The crystal's relaxation moved far from the starting structure.", "Another structure of this formula, one built by analogy with a form of CrTe₃, in space group P2_1/c, lies 102 meV per atom below the crystal.", "The magnetic order is undecided, since the lowest states are too close to rank with confidence.", "Calculated moments can open a gap as narrow as this crystal's in one that is really a metal, as r²SCAN's do in TaSe₂, though a real gap may also be wider."]}, "run_times": {"this_property": ["r²SCAN single point (16 atoms, 120 k-points, spin-polarised): 21 s on 8 vCPUs (Intel Xeon).", "NumPy and SciPy, dipolar sum over the spin density: 4 s on 8 vCPUs (Intel Xeon).", "r²SCAN single point with force-theorem magnetic anisotropy, continued from the converged state (16 atoms, 120 k-points, 960-point k-mesh for the non-self-consistent bands, spin-polarised): 6.1 min on 8 vCPUs (Intel Xeon).", "Together these used 52 vCPU-minutes."]}}